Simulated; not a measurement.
{"material": "monolayer GaSe on NbS₂", "family": "contacts to monolayer semiconductors", "design": {"channel": "GaSe", "contact": "NbS2", "face": null}, "system": "monolayer GaSe on NbS₂", "channel": "GaSe", "contact": "NbS₂", "contact_structure": "2H", "contact_face": "(0001)", "method": "One unstrained sheet on a slab of the contact, relaxed in r²SCAN+rVV10 by our DFT code, with 0.1 eV of Gaussian smearing, from a structure that the learned potential PET-MAD had chosen and relaxed. The free sheet's HSE06 band edges, with spin–orbit shifts from r²SCAN in VASP, are placed by the electrostatic potential at the sheet's innermost atoms. The values are the cells' weighted mean.", "check_against_measurements": {"summary": "Against published spectra of 18 monolayers on clean conductors (such as those of Bruix et al.), hole barriers were 0.20 eV off (root mean square, and 0.64 at worst), and the change from one channel to another 0.13 eV off, while three monolayer transistors' electron barriers (Xing et al. and Liu et al.) were 0.16 to 0.63 eV under the calculated ones. The change from one contact to another is much less sure: in those spectra it was 0.23 eV off, no better than predicting no change (0.20), and in devices, mostly of thicker flakes that were calculated as one sheet, it was 0.34 eV off against 0.42, a gain that rests on one laboratory's series, with only 5 of 14 large calculated changes measured at half their size or more. One more measured contact gave no result, as its relaxation didn't settle. A later comparison, with one spectrum each of MoSSe, WSSe, PtTe₂, phosphorene, arsenene and PbI₂ (such as that of Sakano et al.), was worse: their hole barriers were 0.38 eV off (0.73 for phosphorene), and a change of channel 0.41 eV, against 0.73 for predicting none. Beyond those, only the dichalcogenides of Mo and W, PtSe₂, InSe and GaSe were compared. The other properties, the metallic compounds and most of the other contacts weren't.", "properties": {"electron barrier": {"bar": "missed, with an error of 0.23 eV in a change of contact in spectra, against 0.20 for predicting no change, though it met the bar in devices and, over all the spectra, for a change of channel", "least_change_taken_as_resolved": "0.45 eV"}, "hole barrier": {"bar": "missed, with an error of 0.23 eV in a change of contact in spectra, against 0.20 for predicting no change, though it met the bar in devices and, over all the spectra, for a change of channel", "least_change_taken_as_resolved": "0.45 eV"}}, "failed": {"a barrier's change between two contacts, against spectra": "an error in a change of 0.23 eV, against a bar of 0.40 and 0.20 for predicting no change, though it beat that against devices"}}, "limits": "This is an ideal, clean and static contact to an undoped sheet, unlike a metal that is evaporated straight onto one. The free sheet's edges are moved rigidly, which leaves out the contact's screening of the gap and the mixing of their states. Barriers read from transistors can be far lower. Only pure Fe, Co and Ni have spin, and no charge density wave is looked for, though a contact's free top layer can relax into one. The sheet can shift one thin slab's work function by up to about 0.3 eV.", "definitions": "The electron barrier is the sheet's conduction edge less the Fermi level, and the hole barrier the Fermi level less its valence edge. The spacing is between the two facing planes of atoms. The work of separation parts the two without letting either relax.", "free_sheet": {"structure": "GaSe type", "lattice_A": [3.75, 3.75], "ionisation_energy_eV": 6.312, "electron_affinity_eV": 3.324}, "values": {"electron_barrier_eV": 2.432, "hole_barrier_eV": 0.556, "work_function_of_slab_underside_eV": 6.294, "vacuum_level_change_on_adding_sheet_eV": -0.552, "rigid_work_of_separation_J_per_m2": 0.265, "spacing_between_outer_planes_A": 3.34}, "cells": [{"contact_thickness": "2 layers", "contact_strains": [-0.0094, -0.0094], "area_A2": 85.26, "weight": 0.569, "values": {"electron_barrier_eV": 2.419, "hole_barrier_eV": 0.568, "work_function_of_slab_underside_eV": 6.274, "vacuum_level_change_on_adding_sheet_eV": -0.544, "rigid_work_of_separation_J_per_m2": 0.27, "spacing_between_outer_planes_A": 3.334}, "largest_force_eV_per_A": 0.036, "structure_from_learned_potential": {"cell_A": [[-1.875, 9.743, 0.0], [-7.5, -6.496, 0.0], [0.0, 0.0, 31.381]], "symbols": ["Ga", "Ga", "Se", "Se", "Ga", "Ga", "Se", "Se", "Ga", "Ga", "Se", "Se", "Ga", "Ga", "Se", "Se", "Ga", "Ga", "Se", "Se", "Ga", "Ga", "Se", "Se", "Ga", "Ga", "Se", "Se", "S", "S", "S", "S", "S", "S", "S", "S", "S", "Nb", "Nb", "Nb", "Nb", "Nb", "Nb", "Nb", "Nb", "Nb", "S", "S", "S", "S", "S", "S", "S", "S", "S", "S", "S", "S", "S", "S", "S", "S", "S", "S", "Nb", "Nb", "Nb", "Nb", "Nb", "Nb", "Nb", "Nb", "Nb", "S", "S", "S", "S", "S", "S", "S", "S", "S"], "positions_A": [[-11.742, -0.92, 23.198], [-11.738, -0.922, 20.751], [-11.741, 1.25, 24.366], [-11.74, 1.256, 19.625], [-13.621, 2.334, 23.201], [-13.626, 2.336, 20.757], [-13.612, 4.5, 24.375], [-13.631, 4.5, 19.606], [-9.862, 2.335, 23.203], [-9.86, 2.341, 20.757], [-9.869, 4.502, 24.373], [-9.868, 4.501, 19.592], [-11.742, 5.581, 23.189], [-11.742, 5.584, 20.738], [-11.739, 7.744, 24.37], [-11.737, 7.752, 19.587], [-6.118, 2.333, 23.211], [-6.119, 2.335, 20.767], [-6.116, 4.502, 24.381], [-6.111, 4.491, 19.603], [-7.991, 5.577, 23.198], [-7.991, 5.577, 20.75], [-7.994, 7.745, 24.372], [-7.991, 7.738, 19.601], [-9.867, 8.83, 23.194], [-9.867, 8.831, 20.745], [-9.868, 10.991, 24.381], [-9.862, 11.003, 19.602], [-1.256, 6.487, 16.291], [-3.765, 4.332, 16.287], [-0.623, 3.248, 16.301], [-6.247, 2.166, 16.303], [-3.109, 1.076, 16.279], [0.004, -0.017, 16.289], [-5.611, -1.067, 16.276], [-4.382, 7.57, 16.246], [-6.882, 5.427, 16.282], [-1.877, 4.684, 14.725], [-4.377, 2.521, 14.72], [-1.24, 1.439, 14.72], [-6.876, 0.364, 14.721], [-3.748, -0.718, 14.69], [-2.493, 7.932, 14.702], [-6.254, -2.883, 14.717], [-5.007, 5.764, 14.695], [-7.498, 3.604, 14.723], [-1.249, 6.484, 13.154], [-3.748, 4.321, 13.152], [-0.629, 3.246, 13.159], [-6.253, 2.164, 13.159], [-3.12, 1.09, 13.148], [0.003, -0.001, 13.153], [-5.635, -1.081, 13.147], [-4.375, 7.574, 13.134], [-6.889, 5.41, 13.15], [-7.5, -1.444, 10.132], [-2.5, 2.887, 10.132], [-6.875, -4.691, 10.132], [-5.0, 0.722, 10.132], [-1.875, -0.361, 10.132], [-8.126, 1.804, 10.132], [-4.375, -2.526, 10.132], [-3.125, 6.135, 10.132], [-5.625, 3.97, 10.132], [-1.875, 4.691, 8.571], [-4.375, 2.526, 8.571], [-1.25, 1.444, 8.571], [-6.875, 0.361, 8.571], [-3.75, -0.722, 8.571], [-2.5, 7.939, 8.571], [-6.25, -2.887, 8.571], [-5.0, 5.774, 8.571], [-7.5, 3.609, 8.571], [-7.5, -1.444, 7.0], [-2.5, 2.887, 7.0], [-6.875, -4.691, 7.0], [-5.0, 0.722, 7.0], [-1.875, -0.361, 7.0], [-8.126, 1.804, 7.0], [-4.375, -2.526, 7.0], [-3.125, 6.135, 7.0], [-5.625, 3.97, 7.0]]}, "structure_after_dft": {"cell_A": [[-1.875, 9.743, 0.0], [-7.5, -6.496, 0.0], [0.0, 0.0, 31.381]], "symbols": ["Ga", "Ga", "Se", "Se", "Ga", "Ga", "Se", "Se", "Ga", "Ga", "Se", "Se", "Ga", "Ga", "Se", "Se", "Ga", "Ga", "Se", "Se", "Ga", "Ga", "Se", "Se", "Ga", "Ga", "Se", "Se", "S", "S", "S", "S", "S", "S", "S", "S", "S", "Nb", "Nb", "Nb", "Nb", "Nb", "Nb", "Nb", "Nb", "Nb", "S", "S", "S", "S", "S", "S", "S", "S", "S", "S", "S", "S", "S", "S", "S", "S", "S", "S", "Nb", "Nb", "Nb", "Nb", "Nb", "Nb", "Nb", "Nb", "Nb", "S", "S", "S", "S", "S", "S", "S", "S", "S"], "positions_A": [[-11.739, -0.909, 23.165], [-11.735, -0.913, 20.733], [-11.739, 1.261, 24.316], [-11.738, 1.265, 19.603], [-13.62, 2.346, 23.168], [-13.624, 2.346, 20.736], [-13.613, 4.511, 24.327], [-13.628, 4.51, 19.579], [-9.858, 2.347, 23.168], [-9.855, 2.352, 20.736], [-9.868, 4.512, 24.326], [-9.869, 4.512, 19.57], [-11.742, 5.593, 23.16], [-11.743, 5.595, 20.725], [-11.737, 7.756, 24.324], [-11.734, 7.761, 19.567], [-6.117, 2.344, 23.174], [-6.119, 2.343, 20.742], [-6.114, 4.51, 24.33], [-6.109, 4.5, 19.576], [-7.989, 5.587, 23.165], [-7.989, 5.583, 20.731], [-7.993, 7.754, 24.322], [-7.992, 7.747, 19.58], [-9.865, 8.843, 23.162], [-9.865, 8.843, 20.728], [-9.866, 11.003, 24.334], [-9.862, 11.011, 19.57], [-1.247, 6.472, 16.256], [-3.747, 4.32, 16.256], [-0.628, 3.25, 16.262], [-6.245, 2.165, 16.3], [-3.108, 1.092, 16.241], [-0.002, 0.003, 16.246], [-5.627, -1.078, 16.231], [-4.379, 7.574, 16.173], [-6.895, 5.426, 16.235], [-1.883, 4.689, 14.684], [-4.423, 2.52, 14.687], [-1.24, 1.45, 14.681], [-6.874, 0.419, 14.688], [-3.776, -0.673, 14.665], [-2.432, 7.939, 14.674], [-6.27, -2.884, 14.679], [-5.008, 5.706, 14.671], [-7.463, 3.558, 14.691], [-1.24, 6.473, 13.115], [-3.737, 4.314, 13.111], [-0.63, 3.251, 13.114], [-6.248, 2.165, 13.089], [-3.114, 1.103, 13.114], [0.003, 0.013, 13.122], [-5.64, -1.082, 13.12], [-4.374, 7.574, 13.144], [-6.895, 5.414, 13.126], [-7.5, -1.444, 10.19], [-2.5, 2.887, 10.19], [-6.875, -4.691, 10.19], [-5.0, 0.722, 10.19], [-1.875, -0.361, 10.19], [-8.126, 1.804, 10.19], [-4.375, -2.526, 10.19], [-3.125, 6.135, 10.19], [-5.625, 3.97, 10.19], [-1.875, 4.691, 8.633], [-4.375, 2.526, 8.633], [-1.25, 1.444, 8.633], [-6.875, 0.361, 8.633], [-3.75, -0.722, 8.633], [-2.5, 7.939, 8.633], [-6.25, -2.887, 8.633], [-5.0, 5.774, 8.633], [-7.5, 3.609, 8.633], [-7.5, -1.444, 7.064], [-2.5, 2.887, 7.064], [-6.875, -4.691, 7.064], [-5.0, 0.722, 7.064], [-1.875, -0.361, 7.064], [-8.126, 1.804, 7.064], [-4.375, -2.526, 7.064], [-3.125, 6.135, 7.064], [-5.625, 3.97, 7.064]]}}, {"contact_thickness": "2 layers", "contact_strains": [0.0124, 0.0124], "area_A2": 158.34, "weight": 0.431, "values": {"electron_barrier_eV": 2.448, "hole_barrier_eV": 0.54, "work_function_of_slab_underside_eV": 6.319, "vacuum_level_change_on_adding_sheet_eV": -0.562, "rigid_work_of_separation_J_per_m2": 0.258, "spacing_between_outer_planes_A": 3.348}, "largest_force_eV_per_A": 0.021, "structure_from_learned_potential": {"cell_A": [[-3.75, 12.991, 0.0], [-9.376, -9.743, 0.0], [0.0, 0.0, 31.3]], "symbols": ["Ga", "Ga", "Se", "Se", "Ga", "Ga", "Se", "Se", "Ga", "Ga", "Se", "Se", "Ga", "Ga", "Se", "Se", "Ga", "Ga", "Se", "Se", "Ga", "Ga", "Se", "Se", "Ga", "Ga", "Se", "Se", "Ga", "Ga", "Se", "Se", "Ga", "Ga", "Se", "Se", "Ga", "Ga", "Se", "Se", "Ga", "Ga", "Se", "Se", "Ga", "Ga", "Se", "Se", "Ga", "Ga", "Se", "Se", "S", "S", "S", "S", "S", "S", "S", "S", "S", "S", "S", "S", "S", "S", "S", "S", "Nb", "Nb", "Nb", "Nb", "Nb", "Nb", "Nb", "Nb", "Nb", "Nb", "Nb", "Nb", "Nb", "Nb", "Nb", "Nb", "S", "S", "S", "S", "S", "S", "S", "S", "S", "S", "S", "S", "S", "S", "S", "S", "S", "S", "S", "S", "S", "S", "S", "S", "S", "S", "S", "S", "S", "S", "S", "S", "Nb", "Nb", "Nb", "Nb", "Nb", "Nb", "Nb", "Nb", "Nb", "Nb", "Nb", "Nb", "Nb", "Nb", "Nb", "Nb", "S", "S", "S", "S", "S", "S", "S", "S", "S", "S", "S", "S", "S", "S", "S", "S"], "positions_A": [[-19.139, -4.758, 23.108], [-19.143, -4.759, 20.66], [-19.14, -2.598, 24.294], [-19.145, -2.588, 19.515], [-21.013, -1.508, 23.124], [-21.009, -1.5, 20.678], [-21.019, 0.657, 24.3], [-21.014, 0.662, 19.519], [-22.892, 1.736, 23.117], [-22.891, 1.745, 20.67], [-22.896, 3.906, 24.282], [-22.889, 3.899, 19.501], [-17.269, -1.509, 23.122], [-17.276, -1.508, 20.676], [-17.262, 0.656, 24.298], [-17.268, 0.654, 19.518], [-19.141, 1.734, 23.125], [-19.139, 1.732, 20.68], [-19.142, 3.904, 24.294], [-19.127, 3.892, 19.528], [-21.016, 4.979, 23.112], [-21.016, 4.975, 20.665], [-21.019, 7.146, 24.287], [-21.015, 7.137, 19.518], [-15.393, 1.739, 23.115], [-15.391, 1.738, 20.668], [-15.384, 3.904, 24.291], [-15.378, 3.907, 19.52], [-17.263, 4.984, 23.125], [-17.256, 4.978, 20.681], [-17.265, 7.151, 24.297], [-17.261, 7.15, 19.544], [-19.142, 8.231, 23.124], [-19.15, 8.228, 20.679], [-19.141, 10.399, 24.294], [-19.158, 10.392, 19.53], [-11.641, 1.738, 23.095], [-11.641, 1.739, 20.643], [-11.638, 3.9, 24.278], [-11.636, 3.909, 19.497], [-13.512, 4.988, 23.111], [-13.505, 4.99, 20.664], [-13.513, 7.15, 24.294], [-13.509, 7.17, 19.532], [-15.39, 8.236, 23.128], [-15.388, 8.244, 20.684], [-15.394, 10.405, 24.293], [-15.4, 10.409, 19.529], [-17.27, 11.483, 23.114], [-17.278, 11.489, 20.668], [-17.262, 13.651, 24.282], [-17.276, 13.649, 19.504], [-2.823, 9.654, 16.223], [-5.147, 7.233, 16.173], [-1.892, 6.399, 16.17], [-7.497, 4.832, 16.186], [-4.245, 4.008, 16.136], [-0.986, 3.169, 16.184], [-9.858, 2.38, 16.233], [-6.587, 1.587, 16.197], [-3.335, 0.763, 16.196], [-0.036, -0.066, 16.234], [-8.925, -0.892, 16.23], [-5.656, -1.683, 16.241], [-2.366, -2.504, 16.235], [-7.998, -4.145, 16.227], [-4.692, -4.934, 16.231], [-7.052, -7.371, 16.23], [-3.286, 7.778, 14.629], [-5.648, 5.358, 14.601], [-2.359, 4.525, 14.602], [-7.996, 2.92, 14.657], [-4.72, 2.097, 14.618], [-1.436, 1.269, 14.655], [-10.326, 0.47, 14.687], [-7.054, -0.341, 14.678], [-3.779, -1.156, 14.68], [-4.239, 11.022, 14.69], [-9.383, -2.784, 14.657], [-6.114, -3.59, 14.691], [-6.58, 8.596, 14.667], [-8.458, -6.032, 14.666], [-8.928, 6.166, 14.667], [-11.274, 3.718, 14.688], [-2.826, 9.69, 13.131], [-5.18, 7.261, 13.091], [-1.879, 6.431, 13.089], [-7.547, 4.806, 13.102], [-4.246, 3.988, 13.068], [-0.946, 3.154, 13.103], [-9.88, 2.361, 13.14], [-6.608, 1.545, 13.113], [-3.307, 0.721, 13.112], [-0.017, -0.087, 13.14], [-8.928, -0.879, 13.135], [-5.653, -1.703, 13.145], [-2.364, -2.503, 13.141], [-7.979, -4.14, 13.132], [-4.715, -4.935, 13.136], [-7.057, -7.39, 13.136], [-10.782, -1.353, 10.088], [-3.75, 5.954, 10.088], [-9.844, -4.601, 10.088], [-6.094, 3.518, 10.088], [-2.813, 2.706, 10.088], [-8.907, -7.849, 10.088], [-8.438, 1.083, 10.088], [-5.157, 0.271, 10.088], [-1.875, -0.541, 10.088], [-11.72, 1.895, 10.088], [-7.5, -2.165, 10.088], [-4.219, -2.977, 10.088], [-4.688, 9.202, 10.088], [-6.563, -5.413, 10.088], [-7.032, 6.766, 10.088], [-9.376, 4.33, 10.088], [-3.282, 7.849, 8.549], [-5.625, 5.413, 8.549], [-2.344, 4.601, 8.549], [-7.969, 2.977, 8.549], [-4.688, 2.165, 8.549], [-1.406, 1.353, 8.549], [-10.313, 0.541, 8.549], [-7.032, -0.271, 8.549], [-3.75, -1.083, 8.549], [-4.219, 11.097, 8.549], [-9.376, -2.706, 8.549], [-6.094, -3.518, 8.549], [-6.563, 8.661, 8.549], [-8.438, -5.954, 8.549], [-8.907, 6.225, 8.549], [-11.251, 3.789, 8.549], [-10.782, -1.353, 7.0], [-3.75, 5.954, 7.0], [-9.844, -4.601, 7.0], [-6.094, 3.518, 7.0], [-2.813, 2.706, 7.0], [-8.907, -7.849, 7.0], [-8.438, 1.083, 7.0], [-5.157, 0.271, 7.0], [-1.875, -0.541, 7.0], [-11.72, 1.895, 7.0], [-7.5, -2.165, 7.0], [-4.219, -2.977, 7.0], [-4.688, 9.202, 7.0], [-6.563, -5.413, 7.0], [-7.032, 6.766, 7.0], [-9.376, 4.33, 7.0]]}, "structure_after_dft": {"cell_A": [[-3.75, 12.991, 0.0], [-9.376, -9.743, 0.0], [0.0, 0.0, 31.3]], "symbols": ["Ga", "Ga", "Se", "Se", "Ga", "Ga", "Se", "Se", "Ga", "Ga", "Se", "Se", "Ga", "Ga", "Se", "Se", "Ga", "Ga", "Se", "Se", "Ga", "Ga", "Se", "Se", "Ga", "Ga", "Se", "Se", "Ga", "Ga", "Se", "Se", "Ga", "Ga", "Se", "Se", "Ga", "Ga", "Se", "Se", "Ga", "Ga", "Se", "Se", "Ga", "Ga", "Se", "Se", "Ga", "Ga", "Se", "Se", "S", "S", "S", "S", "S", "S", "S", "S", "S", "S", "S", "S", "S", "S", "S", "S", "Nb", "Nb", "Nb", "Nb", "Nb", "Nb", "Nb", "Nb", "Nb", "Nb", "Nb", "Nb", "Nb", "Nb", "Nb", "Nb", "S", "S", "S", "S", "S", "S", "S", "S", "S", "S", "S", "S", "S", "S", "S", "S", "S", "S", "S", "S", "S", "S", "S", "S", "S", "S", "S", "S", "S", "S", "S", "S", "Nb", "Nb", "Nb", "Nb", "Nb", "Nb", "Nb", "Nb", "Nb", "Nb", "Nb", "Nb", "Nb", "Nb", "Nb", "Nb", "S", "S", "S", "S", "S", "S", "S", "S", "S", "S", "S", "S", "S", "S", "S", "S"], "positions_A": [[-19.141, -4.758, 23.085], [-19.144, -4.758, 20.651], [-19.141, -2.597, 24.257], [-19.144, -2.592, 19.493], [-21.009, -1.505, 23.095], [-21.005, -1.498, 20.662], [-21.017, 0.658, 24.258], [-21.014, 0.663, 19.497], [-22.889, 1.74, 23.09], [-22.888, 1.746, 20.657], [-22.896, 3.904, 24.249], [-22.893, 3.9, 19.486], [-17.272, -1.508, 23.095], [-17.281, -1.508, 20.662], [-17.264, 0.655, 24.259], [-17.266, 0.65, 19.492], [-19.139, 1.732, 23.094], [-19.135, 1.728, 20.661], [-19.142, 3.898, 24.254], [-19.128, 3.89, 19.51], [-21.017, 4.976, 23.089], [-21.018, 4.968, 20.656], [-21.022, 7.143, 24.249], [-21.016, 7.134, 19.51], [-15.393, 1.735, 23.089], [-15.393, 1.731, 20.655], [-15.382, 3.9, 24.251], [-15.377, 3.904, 19.512], [-17.263, 4.979, 23.102], [-17.258, 4.974, 20.671], [-17.266, 7.148, 24.255], [-17.262, 7.146, 19.534], [-19.145, 8.23, 23.102], [-19.149, 8.224, 20.672], [-19.146, 10.399, 24.254], [-19.157, 10.39, 19.521], [-11.641, 1.738, 23.078], [-11.642, 1.738, 20.642], [-11.636, 3.899, 24.248], [-11.635, 3.905, 19.485], [-13.508, 4.986, 23.091], [-13.499, 4.988, 20.658], [-13.509, 7.151, 24.252], [-13.509, 7.167, 19.52], [-15.388, 8.236, 23.105], [-15.388, 8.24, 20.676], [-15.393, 10.406, 24.251], [-15.403, 10.407, 19.524], [-17.273, 11.486, 23.096], [-17.282, 11.491, 20.664], [-17.265, 13.652, 24.25], [-17.274, 13.647, 19.491], [-2.803, 9.718, 16.178], [-5.121, 7.309, 16.153], [-1.881, 6.486, 16.145], [-7.489, 4.875, 16.159], [-4.22, 4.067, 16.07], [-0.959, 3.224, 16.149], [-9.827, 2.45, 16.188], [-6.577, 1.656, 16.165], [-3.287, 0.829, 16.161], [-0.022, 0.01, 16.183], [-8.906, -0.82, 16.133], [-5.638, -1.63, 16.195], [-2.34, -2.432, 16.137], [-7.961, -4.073, 16.186], [-4.685, -4.858, 16.191], [-7.034, -7.309, 16.133], [-3.27, 7.847, 14.601], [-5.669, 5.467, 14.585], [-2.283, 4.614, 14.578], [-7.975, 2.989, 14.613], [-4.712, 2.106, 14.59], [-1.416, 1.343, 14.607], [-10.349, 0.591, 14.626], [-6.974, -0.248, 14.627], [-3.801, -1.041, 14.628], [-4.156, 11.11, 14.628], [-9.378, -2.771, 14.615], [-6.096, -3.518, 14.642], [-6.575, 8.604, 14.624], [-8.482, -5.916, 14.615], [-8.85, 6.252, 14.621], [-11.267, 3.727, 14.626], [-2.806, 9.737, 13.07], [-5.137, 7.33, 13.05], [-1.872, 6.512, 13.045], [-7.516, 4.866, 13.055], [-4.223, 4.06, 13.076], [-0.933, 3.218, 13.048], [-9.835, 2.444, 13.071], [-6.591, 1.634, 13.058], [-3.273, 0.804, 13.056], [-0.009, 0.003, 13.072], [-8.905, -0.809, 13.124], [-5.635, -1.642, 13.084], [-2.341, -2.431, 13.128], [-7.943, -4.06, 13.072], [-4.7, -4.851, 13.079], [-7.031, -7.313, 13.123], [-10.782, -1.353, 10.153], [-3.75, 5.954, 10.153], [-9.844, -4.601, 10.153], [-6.094, 3.518, 10.153], [-2.813, 2.706, 10.153], [-8.907, -7.849, 10.153], [-8.438, 1.083, 10.153], [-5.157, 0.271, 10.153], [-1.875, -0.541, 10.153], [-11.72, 1.895, 10.153], [-7.5, -2.165, 10.153], [-4.219, -2.977, 10.153], [-4.688, 9.202, 10.153], [-6.563, -5.413, 10.153], [-7.032, 6.766, 10.153], [-9.376, 4.33, 10.153], [-3.282, 7.849, 8.618], [-5.625, 5.413, 8.618], [-2.344, 4.601, 8.618], [-7.969, 2.977, 8.618], [-4.688, 2.165, 8.618], [-1.406, 1.353, 8.618], [-10.313, 0.541, 8.618], [-7.032, -0.271, 8.618], [-3.75, -1.083, 8.618], [-4.219, 11.097, 8.618], [-9.376, -2.706, 8.618], [-6.094, -3.518, 8.618], [-6.563, 8.661, 8.618], [-8.438, -5.954, 8.618], [-8.907, 6.225, 8.618], [-11.251, 3.789, 8.618], [-10.782, -1.353, 7.07], [-3.75, 5.954, 7.07], [-9.844, -4.601, 7.07], [-6.094, 3.518, 7.07], [-2.813, 2.706, 7.07], [-8.907, -7.849, 7.07], [-8.438, 1.083, 7.07], [-5.157, 0.271, 7.07], [-1.875, -0.541, 7.07], [-11.72, 1.895, 7.07], [-7.5, -2.165, 7.07], [-4.219, -2.977, 7.07], [-4.688, 9.202, 7.07], [-6.563, -5.413, 7.07], [-7.032, 6.766, 7.07], [-9.376, 4.33, 7.07]]}}], "notes_on_the_results": {"notes": ["in the first cell, the contact's top layer has distorted, by up to 0.07 Å, as in a charge density wave that fits this cell or by the sheet's pull, while the slab's bottom was held flat, so the barriers and the step in the vacuum level include any change that this makes in the contact", "in the second cell, the contact's top layer has distorted, by up to 0.09 Å, as in a charge density wave that fits this cell or by the sheet's pull, while the slab's bottom was held flat, so the barriers and the step in the vacuum level include any change that this makes in the contact"]}, "run_times": ["starting structure from the learned potential PET-MAD, 2 runs (82 to 148 atoms): 32 to 48 s each on 16 vCPUs (AMD EPYC).", "r²SCAN+rVV10 relaxation in our DFT code (82 atoms): 1,262 s on 16 vCPUs (Intel Xeon).", "r²SCAN+rVV10 single point in our DFT code, 2 runs (82 to 148 atoms): 76 to 327 s each on 60 vCPUs (AMD EPYC).", "r²SCAN+rVV10 single points on the whole and its two parts in our DFT code (82 atoms): 164 s on 16 vCPUs (Intel Xeon).", "r²SCAN+rVV10 relaxation in our DFT code (148 atoms): 3,102 s on 60 vCPUs (AMD EPYC).", "r²SCAN+rVV10 single points on the whole and its two parts in our DFT code (148 atoms): 307 s on 60 vCPUs (AMD EPYC)."]}